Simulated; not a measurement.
{"formula": "HoB2", "space_group": "P6/mmm", "property": "relaxed structure and ground state", "method": {"name": "PBE", "program": "our DFT code", "in_general": "The crystal is relaxed with density functional theory in our DFT code, a plane-wave PAW code, using PBE, a GGA functional, with spin. DFT starts from a learned potential's guess (PET-MAD or PET-OMat) where that lies near the starting structure, and from the starting structure too where the guess goes far. A few collinear magnetic orders are tried wherever a moment survives, and the relaxation keeps the starting symmetry unless such an order lowers it. All this is at 0 K, for perfectly ordered crystals, without zero-point energy, spin–orbit coupling, a Hubbard U or long-range dispersion forces.", "caveats": ["Holding 4f in the core can leave false steps in formation energy against La and Lu, which keep it in the valence. We haven't measured them in PBE. A frozen 4f shell overstates the lanthanides' contraction. In our r²SCAN tests against measured cells, insulators' volumes were typically 2% too large with Pr or Nd and 1 to 2% too small with Dy to Tm, against 0.5% too large with Y, La or Lu.", "Our PAW files hold the 4f electrons of Ho in the core, as those of a trivalent ion, so its 4f moments and levels are left out unless a method treats that shell by name."]}, "notes": ["Ho is calculated as trivalent, with its 4f electrons held in the core, so their moment and levels are left out. Its PAW file is pslibrary's, regenerated by Quantum ESPRESSO 7.5's atomic code with an added f projector that was set by agreement with VASP.", "Holding 4f in the core can leave false steps in formation energy against La and Lu, which keep it in the valence. We haven't measured them in PBE. A frozen 4f shell overstates the lanthanides' contraction. In our r²SCAN tests against measured cells, insulators' volumes were typically 2% too large with Pr or Nd and 1 to 2% too small with Dy to Tm, against 0.5% too large with Y, La or Lu."], "structure": {"cell": {"a": 3.281, "c": 3.833}, "sites": [["Ho", "1a", 0, 0, 0], ["B", "2d", "1/3", "2/3", 0.5]], "relaxed_in": "PBE", "starting_structure": "a measured one from the Crystallography Open Database", "before_relaxation": {"space_group": "P6/mmm", "cell": {"a": 3.281, "c": 3.813}, "sites": [["Ho", "1a", 0, 0, 0], ["B", "2d", "1/3", "2/3", 0.5]]}}, "values": {"volume_Å3_per_atom": 11.91, "density_g_per_cm3": 8.67, "formation_energy_eV_per_atom": -0.597, "band_gap_eV": 0.0, "magnetic_order_without_4f_moments": "none"}, "measured": ["Measured at an unlisted temperature: a = 3.281 Å and c = 3.813 Å (Institute of Physics, Conference Series 37, 255, 1978; COD 1510717). The relaxed volume is 0.5% larger."], "notes_on_the_results": {"notes": ["Relaxed HoB₂: space group P6/mmm, 3 atoms in the primitive cell, 11.91 Å³ per atom, 8.67 g/cm³", "Neighbours: Ho has 12 B at 2.69 Å and 6 Ho at 3.28 Å. B has 3 B at 1.89 Å and 6 Ho at 2.69 Å.", "Formation energy: −0.597 eV per atom, from hcp Ho (space group P6_3/mmc) and α-rhombohedral B (space group R-3m).", "Magnetism: no moments. No lower state came from starting with parallel spins. Ho's 4f moment is left out, since its 4f electrons are held in the core.", "Band gap (PBE): none, so it is a metal. The density of states at the Fermi level, averaged over about 0.1 eV, is 0.32 per eV per atom."]}, "run_times": {"this_calculation": ["Our DFT code, PBE single point, 4 runs (3 atoms): from 1 s (294 k-points, spin-polarised) to 2 s (1,089 k-points, spin-polarised, light settings) on 4 vCPUs (AMD EPYC), summing to 5 s.", "Our DFT code, PBE relaxation, 2 runs (3 atoms): 3 s (1,440 k-points, 6 steps) and 8 s (6,800 k-points, 5 steps) on 4 vCPUs (AMD EPYC).", "Our DFT code, PBE single point with band energies (3 atoms, 1,440 k-points, bands at 414 k-points): 1 s on 4 vCPUs (AMD EPYC).", "Together these used 68 vCPU-seconds."]}}